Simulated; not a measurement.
{"formula": "(H3O)2LiTiF6", "space_group": "C2/m", "property": "relaxed structure and formation energy", "method": {"name": "r²SCAN+U+rVV10 (U = 1.4 eV on Ti)", "program": "dft", "known_error": "On molecular and organic crystals with hydrogen in our tests, none with a Hubbard U, it put 14 formation energies 0.1 eV per atom below their measured enthalpies, and made volumes 5% too small, on average. Its competing phases and elements may have used any of our builds. Put on one zero, their energies agreed within 0.13 meV per atom in nine of ten, but about one magnetic run in fifty ended in another state."}, "notes": ["The hull is built from a list of measured and predicted phases of these elements, in the same method. Most of those were relaxed by a learned potential and then loosely by DFT, which in a few left the potential's cell as it was.", "The energies of the metals with a U, and of O₂, F₂ and Cl₂, each have a shift that is fitted to measured formation enthalpies.", "In our tests on fluorides of Cr and Co, the method favoured the metal's higher valence by about 0.2 eV per metal atom, which bears on the energy above the hull.", "The formation energy leaves out zero-point energy, which matters with so much hydrogen.", "A label such as H1 counts that element's sites, in the structure's order.", "The formation energy is relative to bcc Li, Ti's fitted energy, O₂'s fitted energy, H₂ molecules and F₂'s fitted energy.", "In our tests on five chlorides and bromides, the gap in r²SCAN with a U was up to 1.5 eV too narrow. We have tested no fluoride, whose gap may be several eV too narrow.", "r²SCAN+U+rVV10 can choose the wrong magnetic order, or give one to a crystal that really has none.", "A U can give moments to a compound with one d electron that really has none, as it does the metal SrVO₃, and VO₂, whose ions really pair."], "caution": "Some of these results are doubtful; see the notes after them.", "structure": {"cell": {"a": 7.808, "b": 6.871, "c": 5.99, "beta": 112.94}, "sites": [["Li", "2a", 0, 0, 0], ["Ti", "2c", 0, 0, 0.5], ["O", "4i", 0.3225, 0, 0.2174], ["H", "4i", 0.3048, 0, 0.3784], ["H", "8j", 0.1066, 0.375, 0.7883], ["F", "4i", 0.2634, 0, 0.5901], ["F", "8j", 0.0251, 0.1871, 0.7701]], "relaxed_in": "r²SCAN+U+rVV10 (U = 1.4 eV on Ti)", "before_relaxation": {"source": "a calculated one from the Alexandria database", "space_group": "C2/m", "cell": {"a": 9.593, "b": 6.724, "c": 6.05, "beta": 97.91}, "sites": [["Li", "2a", 0, 0, 0], ["Ti", "2c", 0, 0, 0.5], ["O", "4i", 0.3468, 0, 0.2168], ["H", "4i", 0.2884, 0, 0.3477], ["H", "8j", 0.0915, 0.3729, 0.7761], ["F", "4i", 0.201, 0, 0.5243], ["F", "8j", 0.0105, 0.1934, 0.7619]]}}, "values": {"formation_energy_eV_per_atom": -2.15, "energy_above_hull_meV_per_atom": 40, "band_gap_eV": 2.24, "gap_is_direct": true, "least_direct_gap_eV": 2.24, "density_g_per_cm3": 2.32, "volume_Å3_per_atom": 9.25, "magnetic_order": "ferromagnetic", "kind_of_order_is_decided_in_this_method": false, "net_moment_μB_per_formula_unit": 1.0, "dimensions_of_bonding": 1, "is_polar": false, "nearest_neighbours_Å": {"O–H": 1.03, "H–F": 1.42, "Ti–F": 1.91, "Li–F": 1.95}, "neighbours": {"Li": "4 F at 1.95 Å and 2 O at 2.34 Å [LiF₄O₂ octahedron, angles 83 to 97°]", "Ti": "6 F (2 at 1.91 and 4 at 2.02 Å) [TiF₆ octahedron, angles 79 to 101°]", "O": "3 H at 1.03 Å and 1 Li at 2.34 Å", "H1 and H2": "1 O at 1.03 Å, facing 1 F at 1.42 to 1.43 Å (O–H···F 170 to 175°)", "F1": "1 H at 1.43 Å (bonded to another atom) and 1 Ti at 1.91 Å", "F2": "1 H at 1.42 Å (bonded to another atom), 1 Li at 1.95 Å and 1 Ti at 2.02 Å"}, "shortest_distances_of_other_pairs_Å": {"Li–Ti": 2.99}, "lowest_mixture_of_other_formulas": [{"formula": "(H3O)Ti(H5O2)F6", "space_group": "Pna2_1", "share_of_atoms": 0.562, "formation_energy_eV_per_atom": -1.964, "structure_is_from": "the Materials Project"}, {"formula": "Li2TiF6", "space_group": "P-31m", "share_of_atoms": 0.281, "formation_energy_eV_per_atom": -3.495, "structure_is_by_analogy": true}, {"formula": "H2O", "space_group": "R-3", "share_of_atoms": 0.094, "formation_energy_eV_per_atom": -1.085, "structure_is_from": "the Materials Project"}, {"formula": "H2", "share_of_atoms": 0.062}], "energy_above_that_mixture_meV_per_atom": 40}, "notes_on_the_results": {"notes": ["DFT reaches this structure both by itself and after a learned potential has taken the relaxation's first steps. No distortion of lower symmetry was looked for, except any that an order of spins or orbitals brings, so the crystal may be unstable against one.", "The lowest orders that were compared lie within 1 meV per magnetic atom of each other, so in this method the crystal would order only below about 10 K, if at all, unless other pairs of spins couple more strongly.", "The crystal's relaxation moved far from the starting structure.", "Through its 2 O and 4 F, Li shares edges with 2 Ti. Through its 6 F, Ti shares edges with 2 Li.", "The strongest bonds, judged by their lengths, form chains, and the shortest contact between those is H–F at 1.42 Å. Between atoms other than H it is O–F at 2.44 Å.", "The Li₂TiF₆ in the mixture lies 4 meV per atom below a measured form, which is in space group P4_2/mnm (COD 1000167).", "Another structure of this formula, one from the Materials Project in space group C2/m too but 35% larger in volume, lies 27 meV per atom above the crystal.", "The magnetic order is undecided, since the lowest states are too close to rank with confidence.", "The gap depends on the order: in r²SCAN+U+rVV10 and on the same k-points, another state, with opposed spins and no net moment, has a gap that is 0.06 eV wider.", "Occupations of the d shells' natural orbitals, out of 1 for each spin, with U = 1.4 eV on Ti: Ti, majority 0.99, 0.21, 0.16, 0.10 × 2 and minority 0.19, 0.16, 0.09 × 2, 0.06.", "The electrons with a U may settle in several states, and this is the lowest that a search found in this cell.", "The band gap is direct, at the zone-boundary point k = (1, 0, −0.5). Both edges of the gap belong to the majority spin. Here k is in the reciprocal axes of the conventional cell."]}, "run_times": {"relaxation_and_ground_state": ["The learned potential PET-MAD, first guess at the structure, which DFT may not use (16 atoms): 22 s on 4 vCPUs (AMD EPYC).", "r²SCAN+U+rVV10 single point, 12 runs (16 atoms): from 11 s (60 k-points, light settings) to 19 s (48 k-points, spin-polarised) on 4 vCPUs (Intel Xeon), summing to 2.9 min.", "r²SCAN+U+rVV10 single point, 11 runs (spin-polarised, light settings): from 6 s (32 atoms, 36 k-points) to 21 s (16 atoms, 192 k-points) on 16 vCPUs (Intel Xeon), summing to 2.2 min.", "r²SCAN+U+rVV10 search for the lowest filling of the orbitals, 3 runs (16 atoms, 18 k-points, spin-polarised, light settings): 18 to 63 s each on 4 vCPUs (Intel Xeon), summing to 2.3 min.", "r²SCAN+U+rVV10 relaxation, 6 runs (spin-polarised): from 11 s (16 atoms, 45 k-points, 2 steps) to 36 s (32 atoms, 144 k-points, 2 steps) on 16 vCPUs (Intel Xeon), summing to 1.8 min.", "r²SCAN+U+rVV10 single point with band energies, 2 runs (16 atoms, 288 k-points, spin-polarised): 11 s (bands at 18 k-points) and 22 s (bands at 117 k-points) on 16 vCPUs (Intel Xeon).", "Together these used 95 vCPU-minutes."]}}